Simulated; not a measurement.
{"formula": "Zr3MnPd12", "space_group": "P4/mmm", "property": "altermagnetism and spin splitting", "method": {"name": "r²SCAN", "program": "dft", "known_error": "Its classing of a given order agreed with a second analysis for all 137 antiferromagnets in our tests, so it is as sure as the calculated order and structure."}, "notes": ["These values belong to the calculated collinear order, which may well not be the real one, and another order would have others.", "The remaining notes are on the crystal's structure and ground state.", "r²SCAN can give a metal moments that are too large, or that the real one lacks, and can choose the wrong order."], "caution": "The crystal's structure or ground state is in some doubt; see the notes after the results.", "values": {"is_altermagnet": false, "largest_spin_moment_within_a_sphere_μB": 4.28}, "structure": {"cell": {"a": 3.981, "c": 15.883}, "sites": [["Zr", "1a", 0, 0, 0], ["Zr", "2g", 0, 0, 0.2569], ["Mn", "1b", 0, 0, 0.5], ["Pd", "1c", 0.5, 0.5, 0], ["Pd", "1d", 0.5, 0.5, 0.5], ["Pd", "2h", 0.5, 0.5, 0.2505], ["Pd", "4i", 0, 0.5, 0.1253], ["Pd", "4i", 0, 0.5, 0.3766]], "relaxed_in": "r²SCAN", "starting_structure": "a calculated one from the Alexandria database"}, "ground_state": {"method": "r²SCAN", "program": "dft", "energy_above_hull_meV_per_atom": 0, "magnetic_order": "antiferromagnetic", "kind_of_order_is_decided_in_this_method": false}, "notes_on_the_results": {"notes": ["In the calculated order, spins are parallel out to 14.35 Å, and opposed in all of the Mn–Mn pairs at 15.88 Å and in none at 15.93 Å. The real crystal's pattern can be another.", "It isn't an altermagnet, since a translation takes one spin's atoms to the other's, which makes the two spins' bands the same at every k-point. None of the orders that were searched is one.", "The remaining notes are on the crystal's structure and ground state.", "The magnetic order is undecided, since the lowest states are too close to rank with confidence."]}}